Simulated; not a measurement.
{"formula": "DyYO2(CN2)", "space_group": "P3m1", "property": "band gap", "method": {"name": "HSE06, without phonons or spin–orbit coupling", "program": "our DFT code", "known_error": "In our tests on crystals other than halides to which it gave 4 to 6 eV, HSE06 missed 14 measured band gaps by 0.4 eV on average, nearly always too narrow, and 28 edges of absorption by as much, either way."}, "notes": ["Real 4f levels can lie within the gap, and absorb light below it.", "The remaining notes are on the crystal's structure and ground state.", "Dy is calculated as trivalent, with its 4f electrons held in the core, so their moment and levels are left out. Its PAW file is pslibrary's, regenerated with an added f projector that was set by agreement with VASP."], "structure": {"cell": {"a": 3.707, "c": 8.167}, "sites": [["Dy", "1a", 0, 0, 0], ["Y", "1b", "1/3", "2/3", 0.3545], ["C", "1c", "2/3", "1/3", 0.6771], ["O", "1a", 0, 0, 0.2795], ["O", "1b", "1/3", "2/3", 0.0737], ["N", "1c", "2/3", "1/3", 0.5268], ["N", "1c", "2/3", "1/3", 0.8272]], "relaxed_in": "r²SCAN", "starting_structure": "a calculated one from the Open Quantum Materials Database"}, "values": {"band_gap_eV": 5.19, "gap_type": "direct", "valence_top_at": "Γ", "conduction_bottom_at": "Γ", "least_direct_gap_eV": 5.19}, "ground_state": {"method": "r²SCAN", "program": "our DFT code", "energy_above_hull_meV_per_atom": 0, "band_gap_eV": 4.36, "magnetic_order_without_4f_moments": "none"}, "run_times": {"this_property": ["Our DFT code, HSE06 single point with band energies (7 atoms, 75 k-points, bands at 5 k-points): 33 s on 16 vCPUs (Intel Xeon)."]}}